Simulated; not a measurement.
{"defect": "interstitial H", "place": "0.3 Å into the amorphous GeO₂ from interface 2, Ge(001) under GeO₂", "stack": "GeO₂ on Ge(001)", "series": ["interstitial H in a stack of GeO₂ on Ge(001), by its depth at interface 2, Ge(001) under GeO₂"], "model": "The clean cell has 193 atoms and is 11.4 × 11.4 Å in the plane. It repeats 18 Å of Ge and 11 Å of amorphous GeO₂, with no vacuum. In the plane the Ge has r²SCAN's lattice constant (a = 5.677 Å). The film is one small, fully bonded network of about 3.6 g/cm³, which stands in for the glass. The channel's atoms with one, two and three bonds to O number 4, 4 and 0 at interface 1, and 1, 4 and 3 at interface 2. The cell is one of 48 networks that were annealed by switching bonds under a model of springs, with six H atoms on chosen sorts of site. The learned potential PET-MAD relaxed the lowest, and r²SCAN chose among eight for a low energy, a clean gap, a small field in the channel and a usual density. The cell was aged until 47 anneals and pushes with PET-MAD proposed nothing that r²SCAN put 0.01 eV lower. r²SCAN then relaxed its atoms and its period. A real interface has many local structures, and this is only one.", "method": "Plane-wave PAW DFT in our DFT code, with waves that fade out about a cutoff of 510 eV and end at 561, the one k-point (¼, ¼, ¼) and 0.01 eV of Gaussian smearing. The meta-GGA r²SCAN and the screened hybrid HSE06 each relaxed all the atoms, at a fixed lattice. The learned potential PET-MAD, which knows no charge, relaxed 68 starts near this site and proposed 23 forms. Rough neutral single points, and then the relaxed states' orbitals, suggested which charges could be stable with the Fermi level between about -1.6 and 2.0 eV on HSE06's scale below. No charge past ±4 was tried, nor past ±2 in a cell that differs from the clean one only by an O atom or an added H. r²SCAN relaxed the likeliest forms, and some that were built by rule, with the charge +1, 0 or −1. In each charge that it held, it also relaxed any new form among the lowest two that another learned potential found from those forms and 32 or more distortions. That search had two rounds, whose starts and forms are counted together, repeats included. The second had more and other distortions, and handed up to twice as many forms to r²SCAN. HSE06 relaxed the lowest of them and further starts, with the charge +1, 0 or −1. Each charge's lowest state was then solved again, in every functional, with a free spin and a search for lower electronic states. A charge counts only if it stays at the defect. Its periodic images are removed by this study's own solution of Komsa and Pasquarello's model, with a Gaussian charge and a fitted dipole between layers of calculated permittivity, lined up at the far atoms. As a check, HSE06 relaxed each state again in a cell of twice the area, without that search. A layer's band edges are calculated apart, in the same functional on a k-mesh, and lined up by the potential at its inner atoms. They are the bulk material's, and lack a thin layer's confinement, though a monolayer's are those of the lone sheet. A crystal's have r²SCAN's shift from spin–orbit coupling, which nothing else has, and a glass's lie in the tails of its bands. No energy has vibrations or temperature.", "known_errors": "Against 10 measured levels of dangling bonds at Si and SiC under SiO₂, HSE06 was 0.58 eV off on average (28% of the gap). That failed our check, as it did no better between like cases than predicting no change. On Si its +1/0 levels were on average 0.31 eV too low (28%), and its 0/−1 levels 0.13 eV too high (12%). On SiC those of a C adatom over a second-layer C, which may not be the measured centre, were 2.01 eV too high (62%). Against 46 measured levels of main-group defects in bulk crystals, placed in the middle of such stacks' channels, HSE06 gave a value for 43, and was 0.13 eV off on average (7% of the gap). That missed our marks, but beat predicting no change between like cases. Against 24 measured levels of transition metals placed likewise, HSE06 was 0.18 eV off on average (13% of the gap). That passed our check. Against 9 measured levels in insulators, which are less surely assigned, HSE06 gave a value for 7, and was 0.54 eV off on average (8% of the insulator's calculated gap), mostly too low. That missed our marks, but beat predicting no change between like cases. Against 36 measured valence offsets at insulators, HSE06 was 0.73 eV off on average (36% of their size), mostly too low. That missed our marks, but beat predicting no change between like cases. HSE06's isotropic hyperfine couplings were a median of 22% from 9 measured ones. That missed our marks, but beat predicting no change between like cases. This stack's HSE06 barrier for holes from Ge into amorphous GeO₂, as a mean over its interfaces, is 0.64 eV (16%) under the median of 3 laboratories' measurements, which span 0.9 eV. A 4×4 k-mesh moved r²SCAN's formation energies of seven defects by up to 0.03 eV (about 1%) in a stack on Si that is 12 Å wide, and a Si vacancy's by 0.18 eV (about 5%) in one of 11 Å. The search for forms had one round unless the method says two, and it can miss a lower one, above all in a glass. After one round, a harder search put some charge over 0.1 eV lower in r²SCAN in 18 of 70 random defects, by 0.55 eV on average (19% of those formation energies) and up to 1.3. After two, a third round did so in 8 of 50 others, by 0.47 eV on average (23% of those formation energies) and up to 1.0. A state with fewer than two unpaired electrons had our DFT code's light search for lower electronic states, and its standard one lowered none of 180 such states. In 139 defects, VASP's r²SCAN levels on the same structures differed by 0.02 eV on average (0.8% of the first layer's HSE06 gap).", "notes": ["In charge −1 the atoms ended in different forms in HSE06 and r²SCAN, so part of their difference is one of structure.", "In HSE06's charge 0 and −1 the defect's rebonding has left Ge10 short of a bond, about 5 Å away and 2.9 Å into the Ge from interface 2, Ge(001) under GeO₂. In charge 0 an unpaired electron is centred there. A carrier on such an atom counts as staying at the defect, but the place given and the model of the images don't follow it there. ", "The defect may have further levels in its own layer's wider gap, since a charge whose orbital lies in the bands of Ge can't be kept on it here.", "At a level outside the gap of Ge, one of the two charges would in time give its carrier to those bands. It stays at the defect here, since this thin cell's gap is wider or its own atoms hold it."], "conventions": "Edges, levels and orbitals count from each functional's own valence edge of Ge, where that layer comes nearest to the defect. A formation energy has the Fermi level there, and exchanges atoms with H₂ molecules. Atoms keep their numbers in the clean stack. The near atoms' places count from the defect's centre, with z across the layers. Each is at its periodic image nearest that, so a bond may cross the cell's edge. An IAO charge is an atom's charge in our DFT code's intrinsic atomic orbitals. A distortion includes any shift of whole layers against each other, which so small a cell can exaggerate.", "band_edges_eV": {"HSE06": {"Ge": {"valence": 0.0, "conduction": 0.67}, "amorphous GeO₂": {"valence": -3.18, "conduction": 2.01}}, "HISS": {"Ge": {"valence": 0.0, "conduction": 0.93}, "amorphous GeO₂": {"valence": -3.67, "conduction": 2.61}}, "TASK": {"Ge": {"valence": 0.0, "conduction": 0.73}, "amorphous GeO₂": {"valence": -2.78, "conduction": 2.45}}, "r²SCAN": {"Ge": {"valence": 0.0, "conduction": 0.26}, "amorphous GeO₂": {"valence": -2.49, "conduction": 1.45}}, "G₀W₀ from HSE06, in the bulk crystal, on HSE06's scale, with no like correction to the defect's levels": {"known_error": "G₀W₀'s edges aren't shown to be better than the hybrids'.", "Ge": {"valence": -0.51, "conduction": 0.27}}}, "lowest held charges as the Fermi level rises through the gap of Ge": {"HSE06": ["+1"], "HISS": ["+1"], "TASK": ["+1"], "r²SCAN": ["+1"]}, "charge_transition_levels": [{"charges": "+1/0", "eV": {"HSE06": 1.58, "HISS": 1.58, "TASK": 1.27, "r²SCAN": 1.24}, "against Ge": {"over the conduction edge": ["HSE06", "HISS", "TASK", "r²SCAN"]}, "in_HSE06": {"both_charges_can_be_the_lowest": false, "mass_weighted_distortion_angstrom_root_u": 18.3, "note": "The two charges differ in their bonds, so the distortion and any relaxation energy include that rebonding, which may have a barrier.", "from the edges of Ge, eV": {"over_valence": 1.58, "under_conduction": -0.91}, "from the edges of amorphous GeO₂, eV": {"over_valence": 4.76, "under_conduction": 0.43}, "at the fixed atoms of charge 0": {"vertical_level_eV": 0.02, "relaxation_energy_eV": 1.56}, "eV in a cell of twice the area": 1.69}}, {"charges": "+1/−1", "eV": {"HISS": 1.09, "TASK": 0.82, "r²SCAN": 0.7}, "against Ge": {"over the conduction edge": ["HSE06", "HISS", "TASK", "r²SCAN"]}, "in_HSE06": {"both_charges_can_be_the_lowest": true, "mass_weighted_distortion_angstrom_root_u": 19.0, "note": "The two charges differ in their bonds, so the distortion and any relaxation energy include that rebonding, which may have a barrier.", "from the edges of Ge, eV": {"under_conduction": -0.31}, "from the edges of amorphous GeO₂, eV": {"over_valence": 4.15, "under_conduction": 1.04}, "eV in a cell of twice the area": 1.01}}, {"charges": "0/−1", "eV": {"HISS": 0.59}, "against Ge": {"in the gap": ["HSE06", "HISS", "TASK", "r²SCAN"]}, "in_HSE06": {"both_charges_can_be_the_lowest": false, "mass_weighted_distortion_angstrom_root_u": 6.3, "from the edges of Ge, eV": {"under_conduction": 0.3}, "from the edges of amorphous GeO₂, eV": {"over_valence": 3.54, "under_conduction": 1.65}, "at the fixed atoms of charge 0": {"vertical_level_eV": 0.73, "relaxation_energy_eV": 0.37}, "eV in a cell of twice the area": 0.33}}], "U = E(q+1) + E(q−1) − 2E(q), in eV, by q": {"0": {"HISS": -0.98, "TASK": -0.91}}, "charge_states": [{"charge": "+1", "formation_energy_eV": {"HSE06": -0.4, "HISS": -0.39, "r²SCAN": -0.19}, "in_HSE06": {"net_spin_moment_mu_B": 0, "atoms": [{"atom": "H194", "bonds_angstrom": {"O184": 0.967}, "iao_charge": 0.41}, {"atom": "Ge7", "bonds_angstrom": {"O174": 1.771, "O173": 1.892, "Ge15": 2.476, "Ge16": 2.522}, "bond_angles_degrees": [93.1, 106.3, 106.8, 107.4, 113.8, 129.0], "iao_charge": 0.86, "iao_charge_in_the_clean_stack": 0.39}, {"atom": "Ge111", "bonds_angstrom": {"O176": 1.773, "O184": 2.056, "O173": 2.1}, "bond_angles_degrees": [89.1, 91.4, 92.8], "iao_charge": 0.89, "iao_charge_in_the_clean_stack": 1.27}], "new_bonds_angstrom": {"Ge7–O173": 1.89}, "broken_bonds_angstrom": {"Ge7–Ge111": 3.54}, "largest_move_of_a_host_atom_angstrom": {"within 5 Å": 1.35}, "included_correction_for_periodic_images_eV": 0.11, "near_atoms_angstrom": {"H102": [-0.22, 0.9, 0.32], "Ge4": [-0.64, 0.78, 1.78], "O173": [2.24, -1.33, -0.08], "O162": [2.03, 1.49, -0.68], "O132": [1.09, -0.37, -2.5], "Ge113": [2.38, -0.05, -1.38], "O171": [-0.71, 2.83, -0.75], "O163": [-1.87, -1.55, -1.9], "Ge3": [-2.46, 1.63], "Ge123": [1.03, 2.95, -0.63], "Ge15": [1.28, -0.02, 3.06], "H194": [-0.49, -3.51, -0.35], "Ge7": [3.0, -1.08, 1.63], "Ge128": [-3.24, -1.41, -0.77], "O184": [0.3, -3.61, 0.2], "Ge111": [1.91, -3.19, -1.0], "O154": [1.34, 3.52], "O174": [4.22, 0.05, 1.02], "O176": [3.03, -3.93], "Ge16": [4.21, -2.75, 3.08]}}, "change of HSE06's formation energy in a cell of twice the area, eV": -0.03, "higher_forms_without_the_electronic_search": {"r²SCAN": [{"eV_higher": 0.29, "net_spin_moment_mu_B": 0, "new_bonds_angstrom": {"O173–H194": 0.98}}, {"eV_higher": 0.37, "net_spin_moment_mu_B": 0}, {"eV_higher": 1.14, "net_spin_moment_mu_B": 0, "new_bonds_angstrom": {"Ge4–H194": 1.51, "Ge10–H102": 1.75}, "broken_bonds_angstrom": {"Ge4–Ge10": 3.29}}, {"eV_higher": 1.45, "net_spin_moment_mu_B": 0, "new_bonds_angstrom": {"Ge7–H194": 1.79, "Ge111–H194": 1.6}, "broken_bonds_angstrom": {"Ge7–Ge111": 3.18}}]}}, {"charge": "0", "formation_energy_eV": {"HSE06": 1.18, "HISS": 1.19}, "in_HSE06": {"net_spin_moment_mu_B": 1, "atoms": [{"atom": "H194", "bonds_angstrom": {"Ge4": 1.519}, "iao_charge": -0.01}, {"atom": "Ge10", "bonds_angstrom": {"Ge18": 2.416, "Ge1": 2.434, "Ge19": 2.474}, "bond_angles_degrees": [103.1, 115.1, 115.6], "iao_charge": -0.06, "iao_charge_in_the_clean_stack": -0.05}, {"atom": "Ge4", "bonds_angstrom": {"H194": 1.519, "H102": 1.551, "Ge3": 2.455, "Ge15": 2.487}, "bond_angles_degrees": [104.3, 105.4, 108.4, 110.2, 113.3, 115.5], "iao_charge": 0.18, "iao_charge_in_the_clean_stack": 0.12}], "new_bonds_angstrom": {"Ge4–H194": 1.52}, "broken_bonds_angstrom": {"Ge4–Ge10": 3.4}, "largest_move_of_a_host_atom_angstrom": {"within 5 Å": 1.69, "beyond": 0.23}, "hirshfeld_spins": {"Ge10": 0.41, "Ge4": 0.09}, "hyperfine_couplings_MHz": [{"atom": "Ge10", "isotope": "Ge-73", "isotropic": -159.7, "principal_values": [-204.3, -137.6, -137.3]}, {"atom": "Ge4", "isotope": "Ge-73", "isotropic": -83.5, "principal_values": [-92.8, -79.5, -78.3]}, {"atom": "H194", "isotope": "H-1", "isotropic": 41.2, "principal_values": [39.9, 41.5, 42.2]}, {"atom": "Ge26", "isotope": "Ge-73", "isotropic": -23.8, "principal_values": [-28.0, -22.2, -21.4]}], "localised_orbitals": [{"eV": -0.05, "spin": "up", "filling": 1.0, "share_on_the_near_atoms": 0.53, "largest_shares": {"Ge10": 0.24, "H102": 0.07, "Ge26": 0.05, "Ge18": 0.04}}], "included_correction_for_periodic_images_eV": 0.0, "near_atoms_angstrom": {"H194": [0.0, 0.0, 0.0], "Ge4": [-0.55, 0.29, 1.39], "O173": [1.6, -1.5], "O162": [2.04, 1.37, -0.72], "H102": [-1.0, 1.76, 1.57], "O171": [-0.67, 2.63, -0.79], "Ge113": [2.25, -0.04, -1.73], "O163": [-1.91, -1.4, -1.96], "Ge123": [1.06, 2.84, -0.67], "Ge3": [-2.51, -1.16, 1.58], "O132": [1.16, 0.19, -3.06], "Ge15": [-0.07, 3.1], "Ge111": [2.04, -2.63, 0.21], "O184": [0.5, -3.45, 0.51], "Ge128": [-3.26, -1.51, -0.83], "O154": [1.37, 3.46, 0.92], "Ge7": [3.01, -1.3, 2.0], "Ge10": [-1.35, 3.01, 3.25], "Ge19": [-2.87, 1.48, 4.46], "Ge1": [-2.45, 4.65, 1.83], "Ge18": [0.08, 4.37, 4.65]}}, "change of HSE06's formation energy in a cell of twice the area, eV": 0.09}, {"charge": "−1", "formation_energy_eV": {"HISS": 1.78}, "in_HSE06": {"net_spin_moment_mu_B": 0, "atoms": [{"atom": "H194", "bonds_angstrom": {"Ge4": 1.528}, "iao_charge": -0.04}, {"atom": "Ge4", "bonds_angstrom": {"H102": 1.506, "H194": 1.528, "Ge3": 2.447, "Ge15": 2.465}, "bond_angles_degrees": [96.7, 105.6, 110.1, 110.4, 115.9, 116.2], "iao_charge": 0.15, "iao_charge_in_the_clean_stack": 0.12}, {"atom": "Ge10", "bonds_angstrom": {"Ge18": 2.44, "Ge1": 2.467, "Ge19": 2.515}, "bond_angles_degrees": [92.3, 102.4, 104.2], "iao_charge": -0.21, "iao_charge_in_the_clean_stack": -0.05}], "new_bonds_angstrom": {"Ge4–H194": 1.53}, "broken_bonds_angstrom": {"Ge4–Ge10": 3.3}, "largest_move_of_a_host_atom_angstrom": {"within 5 Å": 0.93, "beyond": 0.23}, "included_correction_for_periodic_images_eV": -0.01, "near_atoms_angstrom": {"H194": [0.1, -0.86, 0.16], "Ge4": [-0.43, 0.05, 1.27], "H102": [-0.69, 1.43, 0.72], "O162": [1.93, 1.3, -0.66], "O173": [1.71, -1.63, -1.16], "Ge113": [2.22, -0.07, -1.72], "O171": [-0.66, 2.77, -0.9], "O163": [-1.92, -1.4, -1.94], "Ge123": [1.06, 2.85, -0.67], "Ge3": [-2.54, -1.13, 1.63], "O132": [1.13, 0.19, -3.04], "Ge15": [1.23, -0.08, 3.09], "Ge111": [2.07, -2.67, 0.21], "O184": [0.56, -3.53, 0.49], "Ge128": [-3.27, -1.49, -0.79], "O154": [1.38, 3.48, 0.9], "Ge7": [3.03, -1.32, 2.0], "Ge10": [-1.04, 2.74, 3.07], "Ge1": [-2.31, 4.52, 1.93], "Ge19": [-2.81, 1.6, 4.44], "Ge18": [-0.03, 4.34, 4.62]}}, "change of HSE06's formation energy in a cell of twice the area, eV": 0.06, "higher_forms_without_the_electronic_search": {"r²SCAN": [{"eV_higher": 0.2, "net_spin_moment_mu_B": 0, "new_bonds_angstrom": {"Ge3–H194": 1.56}, "broken_bonds_angstrom": {"Ge3–Ge11": 3.01}}, {"eV_higher": 0.3, "net_spin_moment_mu_B": 0, "new_bonds_angstrom": {"Ge12–H194": 1.57}, "broken_bonds_angstrom": {"Ge12–Ge20": 2.99}}, {"net_spin_moment_mu_B": 0, "new_bonds_angstrom": {"Ge15–H194": 1.58}}, {"eV_higher": 0.5, "net_spin_moment_mu_B": 0, "new_bonds_angstrom": {"Ge7–H194": 1.72}}]}}], "agreement_of_the_functionals": {"formation_energies_of_one_sign": "3 of 3"}, "run_times": ["r²SCAN relaxation in our DFT code, 24 runs (193 to 194 atoms): 119 to 985 s each on 16 vCPUs (AMD EPYC, AMD EPYC 9755, Intel Xeon, Intel Xeon 6975P-C, Intel Xeon Platinum 8488C).", "search of the defect's forms with the learned potential PET-MAD, 2 runs (194 atoms): 342 to 445 s each on 16 vCPUs (AMD EPYC).", "r²SCAN single point with a search for lower states in our DFT code, 6 runs (193 to 194 atoms): 159 to 909 s each on 16 vCPUs (AMD EPYC, Intel Xeon).", "r²SCAN rough single points on the proposed forms in our DFT code, 6 runs (194 atoms): 97 to 229 s each on 16 vCPUs (AMD EPYC, AMD EPYC 9755, Intel Xeon).", "relaxations with a learned potential, and not DFT, 4 runs (194 atoms): 6 to 11 s each on one shared H100.", "HSE06 relaxation in our DFT code, 6 runs (193 to 194 atoms): 200 to 1,117 s each on 32 vCPUs (AMD EPYC, Intel Xeon).", "HSE06 single point with a search for lower states in our DFT code (193 atoms): 48 s on one H200.", "HSE06 single point with a search for lower states in our DFT code, 5 runs (194 atoms): 43 to 46 s each on one H100.", "HISS single point with a search for lower states in our DFT code, 3 runs (194 atoms): 57 to 62 s each on one H100.", "HISS single point with a search for lower states in our DFT code (193 atoms): 60 s on one H200.", "TASK single point with a search for lower states in our DFT code, 3 runs (194 atoms): 13 to 21 s each on one H100.", "TASK single point with a search for lower states in our DFT code (193 atoms): 150 s on 16 vCPUs (AMD EPYC).", "r²SCAN relaxation in our DFT code (193 atoms): 14 s on one H100.", "HSE06 relaxation in our DFT code (386 atoms): 55 s on one H200.", "HSE06 relaxation in our DFT code, 3 runs (387 atoms): 53 to 107 s each on one H100."]}